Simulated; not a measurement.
{"formula": "BaCeO2I", "space_group": "Cmcm", "property": "effective masses", "method": {"name": "r²SCAN+U without spin–orbit coupling or phonons, as the bare bands' conductivity masses, averaged over each edge's carriers at 300 K", "program": "The DFT code and BoltzTraP2 26.3.1"}, "notes": ["A carrier's mass is the harmonic mean over directions.", "The distance to the next band is the least at one k-point, among the states within 0.1 eV of the edge.", "Spin–orbit coupling on its heavy atoms can change the masses markedly.", "The moments are held in their order, which a real crystal may have lost at 300 K. Another order, even of nearly the same energy, can halve or double a heavy mass.", "Values are capped at 50 mₑ. A heavier mass is only rough, and the interpolation's noise can make it far too light.", "These masses can depend strongly on the U, and with the same U two codes differed by a quarter in one of our tests. Real carriers in such a crystal may hop as small polarons, which are left out.", "Coordinates of k are in the reciprocal axes of the conventional cell.", "The remaining notes are on the crystal's structure and ground state.", "In our tests on UO₂, CeO₂ and CeF₃, the gap in r²SCAN+U was about 1 to 3 eV too narrow (against the measured gaps in Chen and Kaltsoyannis, J. Phys. Chem. C 126, 11426, 2022; Lukens et al., Chemical Science, 2023; and Itoh et al., Journal of Luminescence, 2009).", "r²SCAN+U can choose the wrong magnetic order, or give one to a crystal that really has none."], "caution": "Some of these results are doubtful; see the notes after them.", "values": {"electron_mass_mₑ": 0.97, "electron_masses_by_direction_mₑ": {"along c": 0.68, "along a": 0.69, "along b": 6.3}, "electron_density_of_states_mass_mₑ": 1.5, "effective_density_of_conduction_states_at_300_K_per_cm3": 4.7e+19, "conduction_bottom_at": "Γ", "distance_to_the_next_conduction_band_of_its_spin_eV": 0.04, "hole_mass_mₑ": "over 50", "hole_masses_by_direction_mₑ": {"along a": "over 50", "along c": "over 50", "along b": "over 50"}, "hole_density_of_states_mass_mₑ": 35, "effective_density_of_valence_states_at_300_K_per_cm3": 5.1e+21, "valence_top_at": "zone-boundary point k = (0.5, 0.5, 0.5)", "distance_to_the_next_valence_band_of_its_spin_eV": 2.75}, "structure": {"cell": {"a": 6.178, "b": 14.094, "c": 6.062}, "sites": [["Ba", "4c", 0, 0.092, 0.25], ["Ce", "4c", 0, 0.4309, 0.25], ["O", "8e", 0.2721, 0, 0], ["I", "4c", 0, 0.7513, 0.25]], "relaxed_in": "r²SCAN+U (U = 1 eV on Ce)", "starting_structure": "a calculated one from the Alexandria database"}, "ground_state": {"method": "r²SCAN+U", "program": "dft", "energy_above_hull_meV_per_atom": 33, "magnetic_order": "antiferromagnetic", "kind_of_order_is_decided_in_this_method": false}, "notes_on_the_results": {"notes": ["Holes, whose edge lies at the zone-boundary point k = (0.5, 0.5, 0.5): 270 mₑ along a, 480 along c and 660 along b, with a harmonic mean of 410. Their density-of-states mass, with all bands and valleys, is 34.5 mₑ. At the edge's own wavevector, the next band of its spin lies 3.15 eV lower. Among the states within 0.1 eV of the edge, that vertical distance falls to about 2.75 eV.", "The gap of these bands, 1.35 eV, is well under HSE06's, 2.56, so their edges may be other states than the real ones, or have other shapes.", "The conduction band may be cerium's 4f, which r²SCAN misplaces.", "The remaining notes are on the crystal's structure and ground state.", "The magnetic order is undecided, since the lowest states are too close to rank with confidence.", "The gap depends on the order: in r²SCAN+U and on the same k-points, another state, with a net moment of 1.0 μB per formula unit, has a gap that is 0.07 eV narrower."], "on_the_method": {"known_error": "We have no test on magnets or on bands as narrow as its holes', whose masses depend strongly on the functional and the U, and whose real carriers often hop as small polarons."}}, "run_times": {"this_property": ["r²SCAN+U single point with band energies, 6 runs (10 atoms, 144 k-points, spin-polarised): from 75 s (bands at 75 k-points) to 3.6 min (bands at 320 k-points) on 16 vCPUs (Intel Xeon), summing to 14 min.", "r²SCAN+U single point with band energies (10 atoms, 144 k-points, bands at 1 k-point, spin-polarised): 3.3 min on 4 vCPUs (Intel Xeon).", "BoltzTraP2, band interpolation and Boltzmann transport (10 atoms, 8 bands, 350 irreducible k-points): 12 s on 4 vCPUs (Intel Xeon).", "Together these used 3.9 vCPU-hours."]}}